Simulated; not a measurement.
{"formula": "Sr2Pt3CuAl4", "space_group": "P-4m2", "property": "relaxed structure and formation energy", "method": {"name": "r²SCAN", "program": "our DFT code", "known_error": "On alloys and other crystals with few anions or none in our tests, it missed measured formation enthalpies by 0.05 eV per atom and volumes by 1.5% on average. Its competing phases and elements may have used any of our builds. Put on one zero, their energies agreed within 0.13 meV per atom in nine of ten, but about one magnetic run in fifty ended in another state."}, "notes": ["A learned potential took the relaxation's first steps, and DFT finished it. No distortion of lower symmetry was looked for, except any that an order of spins or orbitals brings, so the crystal may be unstable against one.", "The values with spin–orbit coupling rest on a further run, with no atom moved. All the others leave it out. In our tests on six compounds, our DFT code and VASP differed by 0.01 eV per atom on average in the coupling's effect on the formation energy.", "The hull is built from a list of measured and predicted phases of these elements, in the same method. Most of those were relaxed by a learned potential and then loosely by DFT, which in a few left the potential's cell as it was.", "In our tests the cohesive energies of 22 transition metals missed by 0.4 eV per atom on average, and a compound carries its elements' errors in proportion.", "The states at the Fermi level are averaged over about 0.1 eV.", "A label such as Pt1 counts that element's sites, in the structure's order.", "The formation energy is relative to fcc Sr (ferromagnetic in r²SCAN, unlike the real metal; the moments lower that metal by about 8 meV per Sr atom), fcc Pt, fcc Cu and fcc Al.", "Our list of phases has no other structure of this formula, so none was compared."], "structure": {"cell": {"a": 4.385, "c": 10.192}, "sites": [["Sr", "2g", 0, 0.5, 0.2436], ["Pt", "1a", 0, 0, 0], ["Pt", "2g", 0, 0.5, 0.6301], ["Cu", "1b", 0.5, 0.5, 0], ["Al", "1c", 0.5, 0.5, 0.5], ["Al", "1d", 0, 0, 0.5], ["Al", "2g", 0, 0.5, 0.8818]], "relaxed_in": "r²SCAN", "before_relaxation": {"source": "a calculated one from the Alexandria database", "space_group": "P-4m2", "cell": {"a": 4.448, "c": 10.121}, "sites": [["Sr", "2g", 0, 0.5, 0.243], ["Pt", "1a", 0, 0, 0], ["Pt", "2g", 0, 0.5, 0.6286], ["Cu", "1b", 0.5, 0.5, 0], ["Al", "1c", 0.5, 0.5, 0.5], ["Al", "1d", 0, 0, 0.5], ["Al", "2g", 0, 0.5, 0.8822]]}}, "values": {"formation_energy_eV_per_atom": -0.876, "energy_above_hull_meV_per_atom": 19, "cohesive_energy_eV_per_atom": 4.77, "band_gap_eV": 0.0, "states_at_fermi_level_per_eV_per_atom": 0.48, "unenhanced_sommerfeld_coefficient_mJ_per_K2_per_mol_of_atoms": 1.13, "density_g_per_cm3": 7.9, "volume_Å3_per_atom": 19.6, "magnetic_order": "none", "formation_energy_with_spin_orbit_eV_per_atom": -0.861, "band_gap_with_spin_orbit_eV": 0.0, "states_at_fermi_level_with_spin_orbit_per_eV_per_atom": 0.48, "dimensions_of_bonding": 3, "is_polar": false, "nearest_neighbours_Å": {"Cu–Al": 2.5, "Pt–Al": 2.5, "Sr–Pt": 3.31}, "neighbours": {"Sr": "6 Pt (2 at 3.31 and 4 at 3.36 Å), 2 Cu at 3.31 Å and 8 Al (4 at 3.35 and 4 at 3.41 Å)", "Pt1": "4 Al at 2.50 Å, 4 Cu at 3.10 Å and 4 Sr at 3.31 Å", "Pt2": "5 Al (4 at 2.56 and 1 at 2.57 Å) and 4 Sr at 3.36 Å", "Cu": "4 Al at 2.50 Å, 4 Pt at 3.10 Å and 4 Sr at 3.31 Å", "Al1 and Al2": "4 Pt at 2.56 Å, 4 Al at 3.10 Å and 4 Sr at 3.41 Å", "Al3": "3 Pt (2 at 2.50 and 1 at 2.57 Å), 2 Cu at 2.50 Å and 4 Sr at 3.35 Å"}, "lowest_mixture_of_other_formulas": [{"formula": "SrPt2Al2", "space_group": "I4/mmm", "share_of_atoms": 0.571, "formation_energy_eV_per_atom": -1.071, "structure_is_from": "OQMD"}, {"formula": "SrCu7Al6", "space_group": "Cmcm", "share_of_atoms": 0.2, "formation_energy_eV_per_atom": -0.351, "structure_is_by_analogy": true}, {"formula": "SrPtAl", "space_group": "P4/nmm", "share_of_atoms": 0.171, "formation_energy_eV_per_atom": -0.947, "structure_is_from": "Alexandria"}, {"formula": "SrPtAl2", "space_group": "Cmcm", "share_of_atoms": 0.057, "formation_energy_eV_per_atom": -0.888, "structure_is_by_analogy": true}], "energy_above_that_mixture_meV_per_atom": 19}, "notes_on_the_results": {"notes": ["No lower state came from starting with parallel or opposed spins."]}, "run_times": {"relaxation_and_ground_state": ["The learned potential PET-MAD, first guess at the structure, which DFT may not use (10 atoms): 10 s on 4 vCPUs (AMD EPYC).", "Our DFT code, r²SCAN single point, 9 runs (10 atoms): from 10 s (196 k-points, light settings) to 39 s (192 k-points, spin-polarised, light settings) on 4 vCPUs (AMD EPYC), summing to 3.4 min.", "Our DFT code, r²SCAN single point, 3 runs (20 atoms, spin-polarised, light settings): from 16 s (98 k-points) to 26 s (96 k-points) on 16 vCPUs (AMD EPYC), summing to 59 s.", "Our DFT code, r²SCAN relaxation (10 atoms, 196 k-points, 5 steps): 9 s on 16 vCPUs (AMD EPYC).", "Our DFT code, r²SCAN single point with band energies (10 atoms, 256 k-points, bands at 115 k-points): 13 s on 16 vCPUs (AMD EPYC).", "Our DFT code, r²SCAN single point with density of states (10 atoms, 147 k-points, 1,176-point k-mesh for the density of states): 8 s on 16 vCPUs (AMD EPYC).", "Our DFT code, r²SCAN+SOC single point with density of states (10 atoms, 147 k-points, 1,176-point k-mesh for the density of states): 38 s on 16 vCPUs (AMD EPYC).", "Together these used 48 vCPU-minutes."]}}